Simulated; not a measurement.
{"series": "AlN with 4 Li on cation sites and 8 X on cation sites, in a cell of 48 formula units, stress-free", "what_changes": "the element X", "about": "These values are gathered from the members' own records, and the series may have further members that aren't given here. A pair of members is compared in the methods that have both. The methods disagree on it if two put it in opposite orders, each by more than any stated margin, and it's otherwise too close to tell if one is within that margin. Signs are counted likewise. A percentage is null where the mean size is within the margin. Agreement between methods doesn't show that they're right.", "quantities": [{"quantity": "the rock salt phase's energy over the wurtzite phase's, in meV per formula unit", "methods_and_checks": ["DFT, from structures that the learned potential PET-MAD proposed. Each semilocal functional has its own relaxations, and any other method is a single point on those of r²SCAN+rVV10. Rock salt's cations are always quasi-random. The nearest checks against measurements follow, for r²SCAN+rVV10. The dopant's share past which rock salt is lower than wurtzite, against where it first appears in films: 33% off on 4 values (mark 25%). This missed our marks. It's 49% against 35 to 40% in AlScN, 37% against 58% in ZnMgO, and 19% against 30% in AlCrN."], "members": [{"member": "Ti", "r²SCAN+rVV10": 112.1, "r²SCAN": 155.6, "PBEsol": 33.5, "LDA": 9.1, "HSE06": 115.4}, {"member": "Hf", "r²SCAN+rVV10": 151.6, "r²SCAN": 195.0, "PBEsol": 73.0, "LDA": 58.0, "HSE06": 152.5}, {"member": "Si", "r²SCAN+rVV10": 348.9, "r²SCAN": 389.6, "PBEsol": 244.7, "LDA": 229.5, "HSE06": 337.3}], "agreement": {"margin": 2.0, "all methods": {"on_each_member's_sign": {"agree": 3, "disagree": 0}, "on_each_pair's_order": {"agree": 3, "disagree": 0}}, "r²SCAN against r²SCAN+rVV10": {"on_each_member's_sign": {"agree": 3, "disagree": 0}, "on_each_pair's_order": {"agree": 3, "disagree": 0}, "mean_difference": 42.5, "mean_absolute_difference_as_percent_of_the_mean_size": 20.8, "mean_absolute_difference_in_changes_between_members_as_percent_of_their_mean_size": 1.2}, "PBEsol against r²SCAN+rVV10": {"on_each_member's_sign": {"agree": 3, "disagree": 0}, "on_each_pair's_order": {"agree": 3, "disagree": 0}, "mean_difference": -87.1, "mean_absolute_difference_as_percent_of_the_mean_size": 42.7, "mean_absolute_difference_in_changes_between_members_as_percent_of_their_mean_size": 10.8}, "LDA against r²SCAN+rVV10": {"on_each_member's_sign": {"agree": 3, "disagree": 0}, "on_each_pair's_order": {"agree": 3, "disagree": 0}, "mean_difference": -105.0, "mean_absolute_difference_as_percent_of_the_mean_size": 51.6, "mean_absolute_difference_in_changes_between_members_as_percent_of_their_mean_size": 10.9}, "HSE06 against r²SCAN+rVV10": {"on_each_member's_sign": {"agree": 3, "disagree": 0}, "on_each_pair's_order": {"agree": 3, "disagree": 0}, "mean_difference": -2.47, "mean_absolute_difference_as_percent_of_the_mean_size": 2.6, "mean_absolute_difference_in_changes_between_members_as_percent_of_their_mean_size": 6.3}}}, {"quantity": "the wurtzite phase's gap, in eV", "methods_and_checks": ["DFT, from structures that the learned potential PET-MAD proposed. Each semilocal functional has its own relaxations, and any other method is a single point on those of r²SCAN+rVV10. The gap counts a defect's level. The nearest checks against measurements follow. The HSE06 gap, against AlScN, AlBN, AlYN and ZnMgO films: 12% off on 13 values (mark 10%); the changes are 39% off; 7 of 8 go the right way. This missed our marks."], "members": [{"member": "Ti", "r²SCAN+rVV10": 1.29, "r²SCAN": 1.3, "PBEsol": 1.09, "LDA": 1.08, "HSE06": 2.08}, {"member": "Hf", "r²SCAN+rVV10": 1.97, "r²SCAN": 1.99, "PBEsol": 1.65, "LDA": 1.64, "HSE06": 2.7}, {"member": "Si", "r²SCAN+rVV10": 3.03, "r²SCAN": 3.04, "PBEsol": 2.4, "LDA": 2.67, "HSE06": 3.82}], "agreement": {"margin": 0.03, "all methods": {"on_each_member's_sign": {"agree": 3, "disagree": 0}, "on_each_pair's_order": {"agree": 3, "disagree": 0}}, "r²SCAN against r²SCAN+rVV10": {"on_each_member's_sign": {"agree": 3, "disagree": 0}, "on_each_pair's_order": {"agree": 3, "disagree": 0}, "mean_difference": 0.0133, "mean_absolute_difference_as_percent_of_the_mean_size": 0.6, "mean_absolute_difference_in_changes_between_members_as_percent_of_their_mean_size": 0.6}, "PBEsol against r²SCAN+rVV10": {"on_each_member's_sign": {"agree": 3, "disagree": 0}, "on_each_pair's_order": {"agree": 3, "disagree": 0}, "mean_difference": -0.383, "mean_absolute_difference_as_percent_of_the_mean_size": 18.3, "mean_absolute_difference_in_changes_between_members_as_percent_of_their_mean_size": 24.7}, "LDA against r²SCAN+rVV10": {"on_each_member's_sign": {"agree": 3, "disagree": 0}, "on_each_pair's_order": {"agree": 3, "disagree": 0}, "mean_difference": -0.3, "mean_absolute_difference_as_percent_of_the_mean_size": 14.3, "mean_absolute_difference_in_changes_between_members_as_percent_of_their_mean_size": 8.6}, "HSE06 against r²SCAN+rVV10": {"on_each_member's_sign": {"agree": 3, "disagree": 0}, "on_each_pair's_order": {"agree": 3, "disagree": 0}, "mean_difference": 0.77, "mean_absolute_difference_as_percent_of_the_mean_size": 36.7, "mean_absolute_difference_in_changes_between_members_as_percent_of_their_mean_size": 3.4}}}, {"quantity": "the barrier to uniform reversal by the layered hexagonal structure, in meV per formula unit", "methods_and_checks": ["DFT, from structures that the learned potential PET-MAD proposed. Each semilocal functional has its own relaxations, and any other method is a single point on those of r²SCAN+rVV10. A barrier is its top over the starting state, so it leaves out the larger climb from any lower structure on the way. Barriers have no measured values. The nearest checks against measurements follow, for r²SCAN+rVV10. The steepest slope of a uniform reversal's energy against its polarisation, in stress-free cells, against alloy films' coercive fields: 4.0 times as large on 9 values (mark 50%). This missed our marks. In clamped AlScN it's 6 times. Films switch by nuclei and moving walls. That slope's relative changes, against those of coercive fields: the changes are 39% off; 12 of 14 go the right way. This met our marks."], "members": [{"member": "Ti", "r²SCAN+rVV10": 90.1, "r²SCAN": 99.0, "PBEsol": 63.8, "LDA": 57.2, "HSE06": 90.7}, {"member": "Hf", "r²SCAN+rVV10": 104.3, "r²SCAN": 113.4, "PBEsol": 75.8, "LDA": 71.6, "HSE06": 101.6}, {"member": "Si", "r²SCAN+rVV10": 258.9, "r²SCAN": 268.7, "PBEsol": 219.0, "LDA": 215.8, "HSE06": 255.6}], "agreement": {"margin": 2.0, "all methods": {"on_each_member's_sign": {"agree": 3, "disagree": 0}, "on_each_pair's_order": {"agree": 3, "disagree": 0}}, "r²SCAN against r²SCAN+rVV10": {"on_each_member's_sign": {"agree": 3, "disagree": 0}, "on_each_pair's_order": {"agree": 3, "disagree": 0}, "mean_difference": 9.27, "mean_absolute_difference_as_percent_of_the_mean_size": 6.1, "mean_absolute_difference_in_changes_between_members_as_percent_of_their_mean_size": 0.5}, "PBEsol against r²SCAN+rVV10": {"on_each_member's_sign": {"agree": 3, "disagree": 0}, "on_each_pair's_order": {"agree": 3, "disagree": 0}, "mean_difference": -31.6, "mean_absolute_difference_as_percent_of_the_mean_size": 20.9, "mean_absolute_difference_in_changes_between_members_as_percent_of_their_mean_size": 8.1}, "LDA against r²SCAN+rVV10": {"on_each_member's_sign": {"agree": 3, "disagree": 0}, "on_each_pair's_order": {"agree": 3, "disagree": 0}, "mean_difference": -36.2, "mean_absolute_difference_as_percent_of_the_mean_size": 24.0, "mean_absolute_difference_in_changes_between_members_as_percent_of_their_mean_size": 6.2}, "HSE06 against r²SCAN+rVV10": {"on_each_member's_sign": {"agree": 3, "disagree": 0}, "on_each_pair's_order": {"agree": 3, "disagree": 0}, "mean_difference": -1.8, "mean_absolute_difference_as_percent_of_the_mean_size": 1.5, "mean_absolute_difference_in_changes_between_members_as_percent_of_their_mean_size": 2.3}}}, {"quantity": "the barrier on the lowest free path found, in meV per formula unit", "methods_and_checks": ["DFT, from structures that the learned potential PET-MAD proposed. Each semilocal functional has its own relaxations, and any other method is a single point on those of r²SCAN+rVV10. A barrier is its top over the starting state, so it leaves out the larger climb from any lower structure on the way. On a free path the rows of atoms needn't reverse in step, so its barrier depends on the cell's size. The main method is r²SCAN+rVV10. The other methods have only the saddle that is highest in the main one. Barriers have no measured values. The nearest checks against measurements follow, for r²SCAN+rVV10. The steepest slope of a uniform reversal's energy against its polarisation, in stress-free cells, against alloy films' coercive fields: 4.0 times as large on 9 values (mark 50%). This missed our marks. In clamped AlScN it's 6 times. Films switch by nuclei and moving walls. That slope's relative changes, against those of coercive fields: the changes are 39% off; 12 of 14 go the right way. This met our marks."], "members": [{"member": "Ti", "r²SCAN+rVV10": 65.8, "r²SCAN": 62.8, "PBEsol": 63.5, "HSE06": 61.9}, {"member": "Hf", "r²SCAN+rVV10": 67.4, "r²SCAN": 65.0, "PBEsol": 64.6, "LDA": 66.6, "HSE06": 63.1}, {"member": "Si", "r²SCAN+rVV10": 92.2, "r²SCAN": 89.0, "PBEsol": 89.0, "LDA": 92.3, "HSE06": 89.5}]}, {"quantity": "the polarisation that reverses by the layered hexagonal structure, in μC/cm²", "methods_and_checks": ["DFT, from structures that the learned potential PET-MAD proposed. Each semilocal functional has its own relaxations, and any other method is a single point on those of r²SCAN+rVV10. The nearest checks against measurements follow, for r²SCAN+rVV10. The polarisation, against the remanent one of AlScN, AlBN, AlYN, AlGdN, GaScN and ZnMgO films: 7% off on 15 values (mark 10%); the changes are 37% off; 6 of 6 go the right way. This met our marks."], "members": [{"member": "Ti", "r²SCAN+rVV10": 128.6, "r²SCAN": 128.7, "PBEsol": 127.2, "LDA": 128.5}, {"member": "Hf", "r²SCAN+rVV10": 119.7, "r²SCAN": 120.1, "PBEsol": 118.2, "LDA": 119.2}, {"member": "Si", "r²SCAN+rVV10": 139.6, "r²SCAN": 139.3, "PBEsol": 138.5, "LDA": 140.7}], "agreement": {"margin": 0.3, "all methods": {"on_each_member's_sign": {"agree": 3, "disagree": 0}, "on_each_pair's_order": {"agree": 3, "disagree": 0}}, "r²SCAN against r²SCAN+rVV10": {"on_each_member's_sign": {"agree": 3, "disagree": 0}, "on_each_pair's_order": {"agree": 3, "disagree": 0}, "mean_difference": 0.0667, "mean_absolute_difference_as_percent_of_the_mean_size": 0.2, "mean_absolute_difference_in_changes_between_members_as_percent_of_their_mean_size": 3.5}, "PBEsol against r²SCAN+rVV10": {"on_each_member's_sign": {"agree": 3, "disagree": 0}, "on_each_pair's_order": {"agree": 3, "disagree": 0}, "mean_difference": -1.33, "mean_absolute_difference_as_percent_of_the_mean_size": 1.0, "mean_absolute_difference_in_changes_between_members_as_percent_of_their_mean_size": 2.0}, "LDA against r²SCAN+rVV10": {"on_each_member's_sign": {"agree": 3, "disagree": 0}, "on_each_pair's_order": {"agree": 3, "disagree": 0}, "mean_difference": 0.167, "mean_absolute_difference_as_percent_of_the_mean_size": 0.4, "mean_absolute_difference_in_changes_between_members_as_percent_of_their_mean_size": 8.0}}}]}